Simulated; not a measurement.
{"material": "amorphous Er₂Si₂O₇ on 4H-SiC", "family": "amorphous insulators on GaN and silicon carbide", "design": {"channel": "4H-SiC", "host": "Er", "guest": "Si", "share": 0.5, "nitrogen": 0}, "what": "one cell of amorphous Er₂Si₂O₇", "formula": "Er20O70Si20", "method": "Quenched from the melt with the learned potential PET-MAD, which also gave the vibrations, and relaxed with its cell in r²SCAN (our DFT code). The gap with vibrations is from one snapshot, so its difference from the gap at rest is noisy. A gap is at Γ. It passes over one filled level for every 20 anions, and up to as many empty ones that are spread over fewer than ten atoms. The optical permittivity is from r²SCAN in VASP.", "check_against_measurements": {"summary": "Barriers for holes were compared with 18 photoemission values from three groups, mostly of simple oxides on GaN. A change of insulator within one group's values was 0.63 eV off, against 1.03 eV for predicting no change, but among the metal oxides alone it was hardly better than predicting no change. Barriers for electrons failed the same check (1.6 eV off, no better than no change), and oxynitrides, the interface's own dipole and the other properties are unchecked.", "properties": {"barrier for holes": {"bar": "missed, with an error in a change of 0.63 eV, where 0.5 was allowed and predicting no change gives 1.03", "least_change_taken_as_resolved": "0.65 eV"}}, "failed": {"barrier for electrons": "an error in a change of 1.63 eV, against a bar of 0.50 and 1.60 for predicting no change"}}, "known_limit": "Against 12 measured cases on GaN and SiC, ten of this method's conduction edges were within about 0.8 eV, as often high as low. MgO's was about 3 eV too low, and that of an oxide of Al and Ti 1.5 eV too high. So a change in the barrier for electrons between insulators was no better than predicting none. Where our DFT code holds a lanthanide's 4f shell in the core, it uses pslibrary's PAW files with an added f projector. That projector was set by agreement with VASP, so a repeat in VASP isn't wholly independent.", "caveats": ["The learned potential treated Er as Y. DFT has Er with its 4f shell in the core, so the edges leave out any 4f levels.", "By our own rule, a cell is partly crystallised if its cations' strongest Bragg peak is over half a perfect crystal's. Glassy ones have 0.15 to 0.4 of it, and some lie between.", "The hybrid's gaps of these glasses can miss those of real films by about 2 eV either way. Silica's is 9.9 eV against a measured 8.9 (Afanas'ev and Stesmans, 2000), and MgO's barriers on GaN are 2.3 eV for holes and 0.1 for electrons, against a measured 1.2 and 2.8 (Supardan and colleagues, 2019)."], "quench_ps": 13.8, "partly_crystallised": false, "density_g_cm3": 5.571, "optical_permittivity_zz": 2.968, "gap_ev": {"r2scan": 4.597, "hse06": 5.668, "dielectric_dependent_pbe0": 7.253, "dielectric_dependent_pbe0_with_vibrations": 7.215}, "cations": {"Er": {"anions_around": 6.75, "median_bond_angstrom": 2.294}, "Si": {"anions_around": 4.0, "median_bond_angstrom": 1.629}}, "largest_force_left_ev_angstrom": 0.032, "structure_from_learned_potential": {"lattice_angstrom": [[11.548, 0.0, 0.0], [0.0, 11.548, 0.0], [0.0, 0.0, 11.548]], "sites_fractional": [["O", 0.5705, 0.714, 0.4886], ["Er", 0.0859, 0.8446, 0.1276], ["O", 0.3066, 0.4229, 0.5873], ["O", 0.1003, 0.1652, 0.168], ["Er", 0.1754, 0.9768, 0.8324], ["O", 0.027, 0.1936, 0.5617], ["Er", 0.9784, 0.4948, 0.3315], ["O", 0.4995, 0.0165, 0.5698], ["O", 0.3428, 0.4209, 0.3215], ["Si", 0.8203, 0.8881, 0.3018], ["O", 0.0812, 0.7886, 0.8422], ["Si", 0.6082, 0.822, 0.9097], ["O", 0.78, 0.585, 0.1198], ["Si", 0.8572, 0.6951, 0.1554], ["O", 0.7179, 0.3686, 0.0032], ["O", 0.3669, 0.6448, 0.3182], ["O", 0.5917, 0.156, 0.7537], ["Si", 0.0291, 0.463, 0.8551], ["Er", 0.0511, 0.2328, 0.7575], ["O", 0.5055, 0.4949, 0.5126], ["O", 0.7495, 0.9926, 0.2328], ["Er", 0.6355, 0.45, 0.1523], ["Er", 0.4121, 0.0416, 0.3906], ["O", 0.9066, 0.179, 0.0521], ["Si", 0.5769, 0.0626, 0.8593], ["O", 0.5228, 0.0455, 0.1796], ["O", 0.8705, 0.7606, 0.6375], ["O", 0.6653, 0.8613, 0.0326], ["Er", 0.2619, 0.3037, 0.4322], ["Si", 0.4483, 0.4156, 0.6128], ["O", 0.8803, 0.1953, 0.375], ["O", 0.6689, 0.7107, 0.8509], ["Si", 0.7945, 0.4423, 0.5754], ["O", 0.9558, 0.8924, 0.2743], ["O", 0.2645, 0.6299, 0.8671], ["Si", 0.7708, 0.2728, 0.3234], ["O", 0.3565, 0.8555, 0.4234], ["Si", 0.134, 0.5292, 0.0764], ["O", 0.4727, 0.4535, 0.7464], ["Si", 0.9741, 0.2652, 0.456], ["O", 0.2406, 0.8457, 0.9768], ["Er", 0.0679, 0.7552, 0.3931], ["Si", 0.1983, 0.0931, 0.2438], ["O", 0.1013, 0.4309, 0.7401], ["O", 0.8507, 0.9324, 0.8524], ["O", 0.2098, 0.1466, 0.7291], ["O", 0.8218, 0.3838, 0.2516], ["Si", 0.5959, 0.5828, 0.4488], ["Si", 0.8734, 0.8794, 0.5534], ["O", 0.7652, 0.7715, 0.2396], ["O", 0.2815, 0.9389, 0.6772], ["O", 0.4306, 0.8264, 0.2079], ["O", 0.6015, 0.5724, 0.3052], ["Er", 0.8109, 0.9949, 0.0311], ["O", 0.44, 0.0589, 0.8963], ["O", 0.3949, 0.6796, 0.6912], ["O", 0.8629, 0.1539, 0.7778], ["O", 0.0073, 0.8906, 0.5164], ["O", 0.9015, 0.3843, 0.4954], ["O", 0.2044, 0.7899, 0.2667], ["O", 0.1077, 0.1527, 0.9297], ["O", 0.3021, 0.135, 0.5123], ["O", 0.9364, 0.3554, 0.8733], ["Er", 0.401, 0.949, 0.0585], ["O", 0.1575, 0.5663, 0.3606], ["O", 0.0297, 0.4722, 0.15], ["Er", 0.7331, 0.2769, 0.8402], ["Si", 0.2784, 0.5373, 0.2899], ["Er", 0.4686, 0.6085, 0.8595], ["O", 0.1267, 0.4505, 0.9601], ["O", 0.252, 0.5314, 0.1495], ["O", 0.6748, 0.107, 0.9498], ["O", 0.0794, 0.6565, 0.6045], ["O", 0.4767, 0.7898, 0.9509], ["O", 0.0096, 0.9884, 0.0391], ["Er", 0.4539, 0.8235, 0.5919], ["Si", 0.9413, 0.6412, 0.5897], ["Er", 0.2333, 0.5733, 0.6794], ["Si", 0.635, 0.0822, 0.2505], ["O", 0.9589, 0.579, 0.8742], ["O", 0.478, 0.2782, 0.5867], ["O", 0.3067, 0.1732, 0.284], ["O", 0.2415, 0.9949, 0.1503], ["O", 0.1198, 0.6676, 0.0366], ["O", 0.1518, 0.0302, 0.3601], ["O", 0.9739, 0.6741, 0.2314], ["O", 0.875, 0.5344, 0.6529], ["O", 0.8945, 0.781, 0.0483], ["Er", 0.5796, 0.7138, 0.1624], ["Er", 0.6348, 0.1748, 0.5571], ["Er", 0.1457, 0.0309, 0.555], ["Si", 0.0384, 0.1265, 0.0472], ["O", 0.7204, 0.5293, 0.4965], ["O", 0.695, 0.2079, 0.2193], ["O", 0.5344, 0.5693, 0.0548], ["O", 0.6045, 0.9292, 0.8156], ["O", 0.0758, 0.3258, 0.3816], ["O", 0.7924, 0.8803, 0.4385], ["Er", 0.8926, 0.3674, 0.0646], ["Er", 0.8756, 0.7378, 0.8555], ["O", 0.6861, 0.3017, 0.4269], ["O", 0.0247, 0.0132, 0.7246], ["Er", 0.3875, 0.1208, 0.6847], ["Si", 0.8874, 0.0203, 0.7505], ["Si", 0.339, 0.781, 0.3046], ["Si", 0.1816, 0.7281, 0.9198], ["O", 0.8198, 0.9852, 0.6298], ["O", 0.6015, 0.0836, 0.3852], ["O", 0.7371, 0.3454, 0.6578], ["O", 0.9263, 0.6392, 0.4505]]}, "structure_after_r2scan": {"lattice_angstrom": [[11.243, -0.037, -0.139], [-0.037, 11.62, 0.051], [-0.139, 0.051, 11.471]], "sites_fractional": [["O", 0.5721, 0.7141, 0.4883], ["Er", 0.0907, 0.8426, 0.1301], ["O", 0.2948, 0.418, 0.5751], ["O", 0.1049, 0.1695, 0.1603], ["Er", 0.1846, 0.9782, 0.8275], ["O", 0.0334, 0.1985, 0.5616], ["Er", 0.9722, 0.4975, 0.3317], ["O", 0.5057, 0.0219, 0.5707], ["O", 0.3394, 0.4196, 0.3253], ["Si", 0.823, 0.886, 0.3016], ["O", 0.0779, 0.7941, 0.8393], ["Si", 0.6054, 0.8242, 0.9061], ["O", 0.7702, 0.5912, 0.1191], ["Si", 0.8559, 0.6968, 0.1539], ["O", 0.7226, 0.3661, 0.0043], ["O", 0.3646, 0.6451, 0.3429], ["O", 0.589, 0.1587, 0.7586], ["Si", 0.0322, 0.462, 0.8591], ["Er", 0.0564, 0.2334, 0.7576], ["O", 0.4986, 0.4979, 0.51], ["O", 0.7553, 0.9937, 0.2318], ["Er", 0.6361, 0.4524, 0.144], ["Er", 0.4183, 0.046, 0.3935], ["O", 0.904, 0.1718, 0.0423], ["Si", 0.5742, 0.0627, 0.8626], ["O", 0.5181, 0.036, 0.1904], ["O", 0.8724, 0.7582, 0.6399], ["O", 0.6602, 0.864, 0.0324], ["Er", 0.2551, 0.2976, 0.4254], ["Si", 0.4393, 0.4159, 0.6067], ["O", 0.8711, 0.1956, 0.3807], ["O", 0.6702, 0.7159, 0.8489], ["Si", 0.7923, 0.4413, 0.5766], ["O", 0.9618, 0.8858, 0.2768], ["O", 0.2634, 0.6339, 0.8649], ["Si", 0.7612, 0.2745, 0.3243], ["O", 0.3709, 0.8636, 0.4192], ["Si", 0.133, 0.5346, 0.0809], ["O", 0.4484, 0.4634, 0.7404], ["Si", 0.9717, 0.2678, 0.456], ["O", 0.2408, 0.8479, 0.9778], ["Er", 0.0685, 0.7505, 0.3965], ["Si", 0.2005, 0.0949, 0.2423], ["O", 0.1054, 0.4269, 0.7454], ["O", 0.852, 0.9331, 0.853], ["O", 0.214, 0.1481, 0.7289], ["O", 0.8172, 0.3834, 0.2508], ["Si", 0.5911, 0.5842, 0.4441], ["Si", 0.8757, 0.8762, 0.5543], ["O", 0.763, 0.7734, 0.2357], ["O", 0.2844, 0.9454, 0.6718], ["O", 0.4311, 0.8088, 0.2011], ["O", 0.5961, 0.5746, 0.2991], ["Er", 0.8123, 0.9886, 0.0309], ["O", 0.4362, 0.0545, 0.9026], ["O", 0.393, 0.6892, 0.6872], ["O", 0.8653, 0.1533, 0.7719], ["O", 0.0125, 0.8873, 0.5173], ["O", 0.9004, 0.3853, 0.4964], ["O", 0.2055, 0.7895, 0.2741], ["O", 0.1095, 0.1433, 0.9242], ["O", 0.3047, 0.1364, 0.5112], ["O", 0.9395, 0.3529, 0.8806], ["Er", 0.402, 0.9418, 0.0622], ["O", 0.1515, 0.5647, 0.3682], ["O", 0.0247, 0.4752, 0.1505], ["Er", 0.7401, 0.2712, 0.8445], ["Si", 0.2768, 0.5389, 0.3021], ["Er", 0.4658, 0.6136, 0.8554], ["O", 0.1341, 0.4542, 0.9663], ["O", 0.2521, 0.5443, 0.1599], ["O", 0.6776, 0.1045, 0.9535], ["O", 0.0845, 0.6538, 0.6064], ["O", 0.4724, 0.7877, 0.9462], ["O", 0.0102, 0.9849, 0.046], ["Er", 0.463, 0.8266, 0.5903], ["Si", 0.9422, 0.6391, 0.5918], ["Er", 0.2391, 0.5661, 0.6791], ["Si", 0.6378, 0.0788, 0.2535], ["O", 0.9627, 0.5797, 0.8699], ["O", 0.4794, 0.2817, 0.5902], ["O", 0.3128, 0.1745, 0.2832], ["O", 0.244, 0.992, 0.1557], ["O", 0.1182, 0.6712, 0.0357], ["O", 0.1468, 0.0417, 0.3602], ["O", 0.9745, 0.6723, 0.2326], ["O", 0.8749, 0.5326, 0.6549], ["O", 0.8943, 0.7813, 0.0461], ["Er", 0.5828, 0.7081, 0.1512], ["Er", 0.6369, 0.1803, 0.5604], ["Er", 0.1457, 0.0346, 0.5537], ["Si", 0.04, 0.1212, 0.0422], ["O", 0.7174, 0.5272, 0.4942], ["O", 0.69, 0.2063, 0.2169], ["O", 0.5319, 0.5665, 0.0436], ["O", 0.6003, 0.9321, 0.8125], ["O", 0.0685, 0.3275, 0.3733], ["O", 0.7916, 0.8753, 0.4373], ["Er", 0.8975, 0.3526, 0.0721], ["Er", 0.8802, 0.7395, 0.8545], ["O", 0.6751, 0.3061, 0.4255], ["O", 0.029, 0.0132, 0.7218], ["Er", 0.3903, 0.1221, 0.6807], ["Si", 0.8893, 0.0194, 0.7493], ["Si", 0.3453, 0.7788, 0.3089], ["Si", 0.1802, 0.7311, 0.918], ["O", 0.8194, 0.9813, 0.6277], ["O", 0.6123, 0.0842, 0.3902], ["O", 0.7366, 0.3433, 0.6605], ["O", 0.9236, 0.6384, 0.4514]]}, "run_times": ["r²SCAN and HSE06 on the channel's crystal in our DFT code (8 atoms): 8 s on 16 vCPUs (Intel Xeon).", "melt, quench and vibrations of the glass with PET-MAD, 6 runs (110 atoms): 1,765 to 1,879 s each on 4 vCPUs (AMD EPYC).", "r²SCAN relaxation of the glass in our DFT code, 6 runs (110 atoms): 159 to 420 s each on 16 vCPUs (AMD EPYC, Intel Xeon).", "levels of the glass in our DFT code, once with HSE06 and twice with dielectric-dependent PBE0, 6 runs (110 atoms): 327 to 532 s each on 16 vCPUs (AMD EPYC, Intel Xeon).", "melt and quench of the insulator on the channel with PET-MAD, 10 runs (279 atoms): 1,216 to 1,776 s each on 16 vCPUs (AMD EPYC).", "r²SCAN relaxation of the stack in our DFT code, 10 runs (375 atoms): 235 to 571 s each on 16 vCPUs (AMD EPYC, Intel Xeon)."]}